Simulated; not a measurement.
{"formula": "NaAgMgBr4", "space_group": "Imma", "property": "refractive index and optical absorption", "method": {"name": "r²SCAN+rVV10 by independent particles, moved to HSE06's gap, without excitons, local fields, phonons or spin–orbit coupling", "program": "dft", "known_error": "In our tests on 54 crystals with direct gaps over 1.2 eV, it missed the refractive index measured below the gap by 3% on average, while Abbe numbers were about a quarter too high, and absorption near the edge was often only half the measured."}, "notes": ["The onsets share the error of HSE06's gap. In our tests on 80 compounds of Cu or Ag, HSE06 missed the measured gap by 0.35 eV on average, and was usually too narrow.", "The remaining notes are on the crystal's structure and ground state.", "r²SCAN+rVV10 puts Cu's and Ag's filled d levels too high, so such a compound's gap is typically 1 to 2 eV too narrow, and can close."], "caution": "Some of these results are doubtful; see the notes after them.", "values": {"refractive_index_at_long_wavelengths": 1.83, "electronic_permittivity": 3.33, "refractive_index_at_589_nm": 1.87, "refractive_index_at_589_nm_by_polarisation": {"along a": 1.86, "along b": 1.86, "along c": 1.88}, "birefringence_at_long_wavelengths": 0.018, "birefringence_at_589_nm": 0.021, "abbe_number": 29, "onset_of_direct_absorption_at_1_per_μm_eV": 4.02, "onset_above_band_gap_eV": 0.12, "onset_of_direct_absorption_at_10_per_μm_eV": 5.25, "direct_absorption_at_589_nm_per_μm": 0, "efficiency_of_an_ideal_solar_cell_0.5_μm_thick_by_direct_absorption_percent": 0.0}, "structure": {"cell": {"a": 8.09, "b": 8.024, "c": 11.829}, "sites": [["Na", "4a", 0, 0, 0], ["Ag", "4e", 0, 0.25, 0.6138], ["Mg", "4c", 0.25, 0.25, 0.25], ["Br", "8h", 0, 0.0197, 0.2482], ["Br", "8i", 0.2449, 0.25, 0.0284]], "relaxed_in": "r²SCAN+rVV10", "starting_structure": "a calculated one from the Alexandria database"}, "ground_state": {"method": "r²SCAN+rVV10", "program": "dft", "energy_above_hull_meV_per_atom": 43, "magnetic_order": "none"}, "notes_on_the_results": {"notes": ["Every transition is moved up by 0.77 eV, which makes the least direct gap 3.90 eV, as in HSE06. That is also its band gap.", "The transition across r²SCAN+rVV10's least direct gap, at Γ, is allowed: its Kane energy 2|p|²/m is 1.43 eV, as a mean over polarisations (4.3 along a, 0.00 along b and 0.00 along c). Another strong transition lies only 0.11 eV higher, and isn't counted.", "Some polarisation reaches 1 per μm at 3.93 eV, and at 4.13 eV all of them do, a spread of 0.19 eV. By axis, it is first reached at 3.93 eV along a, 4.03 eV along b and 4.13 eV along c.", "Up to 11 eV, the mean ε₂, smoothed by 0.1 eV, has peaks of 2.0 at 6.0 eV and 5.5 at 8.5 eV.", "Spin–orbit coupling, which is left out, narrows the band gap by 0.06 eV, and may move the onsets by as much."]}, "run_times": {"this_property": ["HSE06 single point with band energies (14 atoms, 16 k-points, bands at 3 k-points): 19 s on 16 vCPUs (Intel Xeon).", "r²SCAN+rVV10 single point with independent-particle optics (14 atoms, 48 k-points, 135 bands, k·p interpolation between the k-points): 2.0 min on 4 vCPUs (Intel Xeon).", "r²SCAN+rVV10 single point with independent-particle optics (14 atoms, 48 k-points, 1 k-point for the optics, 30 empty bands): 52 s on 4 vCPUs (Intel Xeon).", "Together these used 17 vCPU-minutes."]}}